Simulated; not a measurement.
{"formula": "TiO2", "space_group": "C2/m", "property": "point defect", "of": {"defect": "interstitial H"}, "method": {"name": "HSE06 supercell at one k-point, with the atoms held where r²SCAN left them after a search in PBEsol, and corrected for its size", "program": "VASP 6.6.1, with our DFT code for the band gap and the permittivities, and pydefect 0.10.1 for the correction", "known_error": "This sort of defect wasn't checked systematically, but donors' levels deeper than 0.1 eV were 0.3 eV from measured ones on average, and anion vacancies' 0.5 eV."}, "notes": ["Charges from +1 to −1 were calculated, in a supercell of 96 atoms whose images lie 9.9 Å apart. There, at one mean-value k-point, away from Γ, VASP relaxed ten defect structures with PBEsol, and then, with r²SCAN, the best at each charge that the defect held. A relaxation stops, often at its first step in the second functional, once it is predicted to gain under 4 meV more in the first or 8 meV in the second, and that gain is counted. One that runs out of steps may have up to 50 meV left. The size correction (after Kumagai and Oba) uses a static permittivity of 26 to 32 by axis.", "Only its likeliest places were calculated, so a lower one may have been missed. Only the nearest neighbours are listed, so longer bonds may be left out.", "In such a compound of Ti, HSE06's gap may be too wide as well as too narrow, and the levels' depths err with it.", "The remaining notes are on the crystal's structure and ground state.", "In a wide-gap oxide of Ti, V, Nb, Ta, Mo or W, the gap in r²SCAN is typically 0 to 15% below the measured edge of absorption, by our tests."], "caution": "Some of these results are doubtful; see the notes after them.", "values": {"host_band_gap_eV": 4.38, "stable_charges": [1, 0], "further_charges_may_be_stable": true, "transition_levels": [{"charges": "+1/0", "above_valence_band_eV": 3.95, "below_conduction_band_eV": 0.43}]}, "structure": {"cell": {"a": 12.187, "b": 3.733, "c": 6.561, "beta": 107.01}, "sites": [["Ti", "4i", 0.1007, 0, 0.2097], ["Ti", "4i", 0.1944, 0, 0.7827], ["O", "4i", 0.0583, 0, 0.8705], ["O", "4i", 0.133, 0, 0.5036], ["O", "4i", 0.264, 0, 0.1531], ["O", "4i", 0.3615, 0, 0.7942]], "relaxed_in": "r²SCAN", "starting_structure": "a calculated one from the Materials Project"}, "ground_state": {"method": "r²SCAN", "program": "our DFT code", "energy_above_hull_meV_per_atom": 0, "magnetic_order": "none"}, "notes_on_the_results": {"notes": ["VASP then ran HSE06 on three of the defect's structures and on the perfect cell, with the atoms held. Those are the states that were stable in r²SCAN or might become so, and the hybrid hasn't tested any other charge. The valence-band top is the perfect cell's highest level, moved by r²SCAN's step from its k-point to the true top, and the gap of 4.4 eV is HSE06's by our DFT code.", "As the Fermi level rises through the gap, the defect's charge goes from +1 to 0. (+1/0) lies 3.95 eV above the valence-band top and 0.43 eV below the conduction-band bottom. No negative state was found to be stable in the gap (but no starting structure put a second electron into the first one's distortion).", "Counting from the valence-band top, the study from r²SCAN's energies, in the same gap, has (+1/0) at 4.00 eV. That study's energy at a charge of 0 isn't plain r²SCAN's, whose self-interaction tends to spread a carrier. The trapped electron's energy is taken from its orbital, as calculated in the same structure without that carrier.", "At a charge of +1, it has 1 O at 1.01 Å. At a charge of 0, with one unpaired electron and 77% of the atoms' spin on one Ti, it has 1 O at 1.00 Å.", "At a charge of 0, HSE06 leaves a force of 0.9 eV/Å, net of any in the perfect cell, on an atom, so that state might gain up to some tenths of an eV by relaxing. With self-interaction taken out, the study in r²SCAN traps an electron 0.38 eV from the conduction-band bottom, at a charge of 0. Methods can differ by half an eV or more on such a carrier, even on one structure.", "Another form of this crystal is 2 meV per atom lower, so this one may be unstable to a distortion that this supercell can't hold."]}, "run_times": {"this_property": ["Our DFT code, r²SCAN single point (12 atoms, 72 k-points): 7 s on 4 vCPUs (AMD EPYC).", "Our DFT code, HSE06 single point with band energies (12 atoms, 36 k-points, bands at 6 k-points): 52 s on 16 vCPUs (AMD EPYC).", "Our DFT code, r²SCAN single point with band energies (12 atoms, 135 k-points, bands at 4 k-points): 7 s on 4 vCPUs (AMD EPYC).", "Our DFT code, r²SCAN DFPT Γ-point phonons, permittivity and Born charges with their ground state (12 atoms, 72 k-points, further k-points of its own for the field's response): 17 s on 16 vCPUs (AMD EPYC).", "pydefect, finite-size charge corrections, 19 runs: 2 to 4 s each on 4 vCPUs (Intel Xeon), summing to 46 s.", "Its runs, timed or not, include those on the perfect crystal, and the semilocal search for the defect's structures."]}}